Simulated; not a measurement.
{"formula": "Ba3Si2B6O16", "space_group": "P-1", "property": "lattice thermal conductivity", "of": {"temperature_K": 300}, "method": {"name": "the phonons' Boltzmann equation with three-phonon, four-phonon and isotope scattering, and wave-like tunnelling between branches, on forces from r²SCAN", "program": "The DFT code, phono3py 4.13 and FourPhonon 1.3, with our own scripts for the force constants", "known_error": "In our test of r²SCAN near 300 K on 44 crystals that are bonded in three dimensions, it lay typically 13% above single crystals' measured values and 50% above polycrystals', and one in ten was off by a factor of 2."}, "notes": ["The conductivity is a mean over directions, for the perfect lattice as it is at 0 K, whether or not that survives to this temperature.", "The force constants were fitted to the forces in 142 randomly displaced supercells, with Born charges found by perturbation theory with r²SCAN.", "The strongest bonds set the cubic forces' share, which says little of a loosely held atom.", "The carriers' medians are weighted by the heat that each mode carries, and that of the free path needn't be the product of the other two. These medians follow whichever modes still carry the heat, so more scattering can raise them.", "The carriers' speed along a direction is only its part that way, and the figures that name no direction are of the mean.", "Branches are counted from the lowest at each wavevector.", "The phonons' mesh has 225 wavevectors, and a listed mode's share of the heat is that of all its equivalent wavevectors together. The modes nearest Γ also stand for the longer waves that the mesh misses, so their shares, and those of the lowest frequencies, depend on the mesh.", "Tunnelling between branches is in the conductivity, and is left out of the shares of the heat and of the medians.", "The grains' walls are taken to scatter every phonon. The values by axis within one grain have the bulk crystal's tunnelling.", "An element's sites are numbered in the order in which the structure lists them.", "Wavevectors q are in the reciprocal axes of the conventional cell.", "The remaining notes are on the crystal's structure and ground state.", "The gap in r²SCAN is typically 20 to 30% too narrow, by our tests."], "structure": {"cell": {"a": 5.032, "b": 7.572, "c": 8.547, "alpha": 77.17, "beta": 77.73, "gamma": 87.36}, "sites": [["Ba", "1a", 0, 0, 0], ["Ba", "2i", 0.1211, 0.5798, 0.7341], ["Si", "2i", 0.2589, 0.1738, 0.5595], ["B", "2i", 0.3167, 0.7597, 0.296], ["B", "2i", 0.469, 0.3047, 0.9755], ["B", "2i", 0.4787, 0.0916, 0.253], ["O", "2i", 0.0287, 0.7267, 0.3888], ["O", "2i", 0.2003, 0.3242, 0.9943], ["O", "2i", 0.2786, 0.972, 0.6724], ["O", "2i", 0.2847, 0.1783, 0.3665], ["O", "2i", 0.3551, 0.6391, 0.1784], ["O", "2i", 0.3655, 0.9451, 0.2048], ["O", "2i", 0.4041, 0.7715, 0.8954], ["O", "2i", 0.4987, 0.7057, 0.4147]], "relaxed_in": "r²SCAN", "starting_structure": "a measured one from the Crystallography Open Database"}, "values": {"conductivity_W_per_m_K": 3.5, "conductivity_by_axis_W_per_m_K": {"a": 4.5, "b": 2.0, "c": 4.0}, "principal_conductivities_W_per_m_K": [1.9, 4.0, 4.5], "isotopically_pure_conductivity_W_per_m_K": 3.5, "conductivity_in_100_nm_grains_W_per_m_K": 2.7, "conductivity_by_axis_within_one_100_nm_grain_W_per_m_K": {"a": 3.7, "b": 1.5, "c": 3.1}, "frequency_below_which_heat_is_carried_in_100_nm_grains_cm-1": {"50%": 79, "90%": 351}, "percent_of_heat_by_the_lowest_three_branches_in_100_nm_grains": 49, "lattice_thermal_diffusivity_mm2_per_s": 1.6, "isochoric_heat_capacity_MJ_per_m3_K": 2.11, "heat_carriers": {"median_free_path_nm": 20, "median_speed_km_per_s": 2.9, "median_lifetime_ps": 7.6, "percent_of_heat_capacity_that_carries_half_the_heat": 1.1}, "heat_carriers_along_the_best_direction": {"median_speed_km_per_s": 2.3, "median_lifetime_ps": 4.9, "percent_of_heat_capacity_that_carries_half_the_heat": 1.5}, "heat_carriers_along_the_worst_direction": {"median_speed_km_per_s": 2.0, "median_lifetime_ps": 11, "percent_of_heat_capacity_that_carries_half_the_heat": 0.3}, "frequency_below_which_heat_is_carried_cm-1": {"50%": 63, "90%": 308}, "percent_of_heat_by_frequency_cm-1": {"0 to 50": 32, "50 to 100": 33, "100 to 150": 10, "150 to 200": 7, "200 to 250": 4, "250 to 300": 4, "300 to 350": 3, "350 to 400": 1, "400 to 450": 2, "over 450": 5}, "percent_of_heat_by_branch": {"1": 23, "2": 19, "3": 18, "4": 2, "5": 1, "6": 1, "7 to 81": 36}, "modes_that_carry_the_most_heat": [{"branch": 3, "at": "q = (1/9, 0, 0)", "equivalent_wavevectors": 2, "frequency_cm-1": 50, "speed_km_per_s": 5.7, "lifetime_ps": 19, "percent_of_heat": 3.8}, {"branch": 1, "at": "q = (0, 0, 1/5)", "equivalent_wavevectors": 2, "frequency_cm-1": 23, "speed_km_per_s": 3.0, "lifetime_ps": 49, "percent_of_heat": 3.0}, {"branch": 3, "at": "q = (0, 1/5, 0)", "equivalent_wavevectors": 2, "frequency_cm-1": 47, "speed_km_per_s": 4.8, "lifetime_ps": 16, "percent_of_heat": 3.0}, {"branch": 3, "at": "q = (0, 0, 1/5)", "equivalent_wavevectors": 2, "frequency_cm-1": 51, "speed_km_per_s": 5.8, "lifetime_ps": 9.7, "percent_of_heat": 2.3}, {"branch": 3, "at": "q = (1/9, 0, 1/5)", "equivalent_wavevectors": 2, "frequency_cm-1": 65, "speed_km_per_s": 5.6, "lifetime_ps": 11, "percent_of_heat": 2.2}, {"branch": 2, "at": "q = (1/9, 0, 0)", "equivalent_wavevectors": 2, "frequency_cm-1": 31, "speed_km_per_s": 4.0, "lifetime_ps": 18, "percent_of_heat": 1.8}, {"branch": 3, "at": "q = (0, 1/5, 1/5)", "equivalent_wavevectors": 2, "frequency_cm-1": 59, "speed_km_per_s": 5.0, "lifetime_ps": 9.7, "percent_of_heat": 1.7}, {"branch": 2, "at": "q = (0, 0, 1/5)", "equivalent_wavevectors": 2, "frequency_cm-1": 35, "speed_km_per_s": 4.1, "lifetime_ps": 15, "percent_of_heat": 1.7}], "heat_capacity_weighted_anharmonic_linewidth_percent_of_frequency": 1.6, "cubic_forces_at_classical_thermal_displacements_percent_of_harmonic": 12, "four_phonon_percent_of_heat_carrying_phonons_scattering": 10, "tunnelling_percent_of_conductivity": 11}, "ground_state": {"method": "r²SCAN", "program": "dft", "energy_above_hull_meV_per_atom": 0, "magnetic_order": "none"}, "notes_on_the_results": {"notes": ["The direction of the lowest principal value lies 3° from the normal to a and c.", "The conductivity would be 11% higher without four-phonon scattering, and 1% lower in the relaxation-time approximation.", "Our own correction for the longest sound waves, which phono3py's mesh samples poorly, gives 14% of the conductivity.", "Tunnelling isn't calculated again for the mean values without four-phonon scattering, with one isotope of each element and in grains, but is held at 0.39 W/(m K).", "By the fitted force constants, the lowest optical mode at Γ is 80 cm⁻¹, with 56% of its kinetic energy on Ba (56% on Ba2) and 33% on O (11% on O1); and the lowest mode of the waves that double the cell, at q = (0, 1/2, 0), is 42 cm⁻¹, with 48% of its kinetic energy on Ba (38% on Ba1) and 36% on O.", "A separate calculation of its harmonic spectrum, by frozen waves, found no imaginary mode at its own wavevectors."]}, "run_times": {"this_property": ["Drawing of randomly displaced supercells: 6 s on 4 vCPUs (AMD EPYC).", "r²SCAN single point, 142 runs: from 7 s (81 atoms, 4 k-points) to 30 s (135 atoms, 6 k-points) on 16 vCPUs (AMD EPYC), summing to 32 min.", "r²SCAN single point, 4 runs: from 12 s to 14 s (both of those: 81 atoms, 3 k-points) on 4 vCPUs (AMD EPYC), summing to 53 s.", "r²SCAN DFPT permittivity and Born charges with their ground state (27 atoms, 36 k-points, further k-points of its own for the field's response): 19 s on 16 vCPUs (AMD EPYC).", "phono3py and FourPhonon, phonon Boltzmann transport with three-phonon scattering and randomly sampled four-phonon processes, after a fit of force constants to given forces (27 atoms, 225 three-phonon q-points): 24 min on 16 vCPUs (Intel Xeon).", "Together these used 15 vCPU-hours."]}}